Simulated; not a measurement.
{"formula": "C14H10CdN6S2", "space_group": "P-1", "property": "orbital make-up of the electronic states", "method": {"name": "r²SCAN+rVV10, with Löwdin's projections of the states", "program": "our DFT code", "known_error": "In our tests on 61 crystals, our DFT code and VASP agreed within 0.05 eV on a centre and 1 point on a share nine times in ten, but another choice of orbitals often changes a share by 10 to 60% of itself, and typically moves a centre by 0.1 eV, or by 0.3 for an early metal's d and 0.7 for a metal's p."}, "notes": ["Our DFT code projects the states on free atoms' orbitals, made orthogonal by Löwdin's method, and our own script averages over energy, so counts and shares are approximate.", "A shell's centre is the mean energy of the middle 80% of its filled states, over all its element's atoms, and its marks are the means around their 10% and 90% points. Its count includes its share of the bonds, so a formally empty shell has one too.", "In our tests against measurement (in arXiv:1505.05245 and arXiv:2007.11150), r²SCAN put the d states of Zn and Cd 1.6 to 3.2 eV too high.", "Energies are from the valence-band top, and states are counted down to −12 eV, or −17 for Cd 4d. A shell may have gaps between its marks, so its centre is a mean and needn't be a level. Weight in a distant band can pull a mark far out, and the centre too.", "The shares of the highest filled and the lowest empty state are means over any states that are degenerate with them. Those within 0.3 eV can differ, since a flatter band nearby can outweigh that state.", "The rest of the states lies in shells that aren't named, such as most elements' outer s, or in no orbital, as between the atoms. Most metals' empty p shells aren't projected on, so their neighbours' counts and shares take in part of that weight.", "The remaining notes are on the crystal's structure and ground state.", "The gap in r²SCAN+rVV10 is typically 20 to 30% too narrow, by our tests."], "caution": "Some of these results are doubtful; see the notes after them.", "structure": {"cell": {"a": 6.027, "b": 7.908, "c": 8.69, "alpha": 109.84, "beta": 101.44, "gamma": 94.21}, "sites": [["Cd", "1a", 0, 0, 0], ["C", "2i", 0.0836, 0.2871, 0.6393], ["C", "2i", 0.0999, 0.6922, 0.4759], ["C", "2i", 0.1124, 0.7795, 0.6475], ["C", "2i", 0.2221, 0.1071, 0.4064], ["C", "2i", 0.2447, 0.1836, 0.5787], ["C", "2i", 0.2694, 0.5785, 0.4226], ["C", "2i", 0.4904, 0.7855, 0.0125], ["N", "2i", 0.0457, 0.1249, 0.2948], ["N", "2i", 0.3297, 0.1721, 0.0069], ["N", "2i", 0.4262, 0.5554, 0.5348], ["H", "2i", 0.1018, 0.3538, 0.7736], ["H", "2i", 0.2545, 0.7677, 0.7394], ["H", "2i", 0.2603, 0.5131, 0.2881], ["H", "2i", 0.3475, 0.0294, 0.3535], ["H", "2i", 0.3911, 0.1676, 0.6647], ["S", "2i", 0.24, 0.7229, 0.0389]], "relaxed_in": "r²SCAN+rVV10", "starting_structure": "a measured one from the Crystallography Open Database"}, "values": {"filled_shells": {"Cd 4d": {"electrons_per_atom": 10.0, "centre_eV": -7.04, "lower_mark_eV": -7.8, "upper_mark_eV": -5.5}, "C 2p": {"electrons_per_atom": 2.7, "centre_eV": -5.18, "lower_mark_eV": -9.7, "upper_mark_eV": -1.7}, "N 2p": {"electrons_per_atom": 3.5, "centre_eV": -3.83, "lower_mark_eV": -7.9, "upper_mark_eV": -0.5}, "H 1s": {"electrons_per_atom": 0.7, "centre_eV": -6.26, "lower_mark_eV": -10.1, "upper_mark_eV": -3.0}, "S 3p": {"electrons_per_atom": 4.4, "centre_eV": -2.05, "lower_mark_eV": -6.1, "upper_mark_eV": -0.4}}, "shares_within_0.3_eV_of_the_valence_band_top_percent": {"N 2p": 56, "C 2p": 17, "S 3p": 10, "H 1s": 5, "the rest": 11}, "shares_within_0.3_eV_of_the_conduction_band_bottom_percent": {"C 2p": 82, "N 2p": 15, "the rest": 3}, "shares_of_the_highest_filled_state_percent": {"C 2p": 65, "N 2p": 28, "S 3p": 6, "the rest": 1}, "shares_of_the_lowest_empty_state_percent": {"C 2p": 82, "N 2p": 15, "the rest": 3}}, "ground_state": {"method": "r²SCAN+rVV10", "program": "our DFT code", "energy_above_hull_meV_per_atom": 279, "magnetic_order": "none"}, "notes_on_the_results": {"notes": ["What a shell has below the lowest energy that is counted, as in the 2s bands of N, O and F, is left out, so its count can be short. That limit may run through a band here, so the marks and centres of H 1s may depend on it.", "The remaining notes are on the crystal's structure and ground state.", "Its volume ends 5% smaller than in the measured structure from which it began. The calculation leaves out thermal and zero-point expansion."]}, "run_times": {"this_property": ["Our DFT code, r²SCAN+rVV10 single point with density of states (33 atoms, 80 k-points, 560-point k-mesh for the density of states): 68 s on 16 vCPUs (AMD EPYC)."]}}